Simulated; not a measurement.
{"formula": "NaFe2O3", "space_group": "P2_1/m", "property": "refractive index and optical absorption", "method": {"name": "r²SCAN+U by independent particles, moved to HSE06's gap, without excitons, local fields, phonons or spin–orbit coupling", "program": "dft", "known_error": "We have no test on magnets, and in our tests on 54 other crystals with direct gaps over 1.2 eV, it missed the refractive index measured below the gap by 3% on average."}, "notes": ["Those differ slightly, which adds to the error of any difference between the runs, and can by itself fail a check.", "In a magnet one shift for all transitions is crude, and those within an ion's own shell, which colour many such crystals, are missing.", "The onsets share the error of HSE06's gap. In our tests on 44 magnetic insulators of 3d metals, HSE06 missed the measured gap, mostly an edge of absorption, by 0.7 eV on average, and was usually too wide.", "Coordinates of k are in the reciprocal axes of the conventional cell.", "The remaining notes are on the crystal's structure and ground state.", "In our tests on oxides, the gap in r²SCAN with a U missed measured ones by 0.5 eV on average, and was about as often too wide as too narrow.", "r²SCAN+U can choose the wrong magnetic order, or give one to a crystal that really has none.", "With a U, an order of the d orbitals can distort a crystal far more than it really does."], "caution": "The crystal's structure or ground state is in some doubt; see the notes after the results.", "values": {"refractive_index_at_long_wavelengths": 2.14, "electronic_permittivity": 4.57, "refractive_index_at_589_nm": 2.29, "refractive_index_at_589_nm_by_polarisation": {"nearly perpendicular to the ab plane": 2.15, "at 4° from a": 2.34, "along b": 2.37}, "birefringence_at_long_wavelengths": 0.133, "birefringence_at_589_nm": 0.218, "abbe_number": null, "onset_of_direct_absorption_at_1_per_μm_eV": 2.56, "onset_above_band_gap_eV": 1.36, "onset_of_direct_absorption_at_10_per_μm_eV": 3.03, "direct_absorption_at_589_nm_per_μm": 0, "efficiency_of_an_ideal_solar_cell_0.5_μm_thick_by_direct_absorption_percent": 4.3}, "structure": {"cell": {"a": 5.401, "b": 3.051, "c": 7.703, "beta": 90.55}, "sites": [["Na", "2e", 0.2448, 0.25, 0.0037], ["Fe", "2e", 0.591, 0.25, 0.3296], ["Fe", "2e", 0.912, 0.25, 0.6657], ["O", "2e", 0.275, 0.25, 0.4964], ["O", "2e", 0.5671, 0.25, 0.7981], ["O", "2e", 0.9082, 0.25, 0.2096]], "relaxed_in": "r²SCAN+U (U = 2.5 eV on Fe)", "starting_structure": "a calculated one from the Materials Project"}, "ground_state": {"method": "r²SCAN+U", "program": "dft", "energy_above_hull_meV_per_atom": 15, "magnetic_order": "ferrimagnetic"}, "notes_on_the_results": {"notes": ["Every transition is moved up by 0.71 eV, which makes the least direct gap 2.44 eV, as in HSE06. The band gap in HSE06 is 1.20 eV, and without a phonon or the flip of a spin nothing is absorbed between the two.", "The transition across r²SCAN+U's least direct gap, at the zone-boundary point k = (0.5, 0, 0), is forbidden or nearly so: its Kane energy 2|p|²/m is under 0.01 eV. The first transition at that point whose mean Kane energy is 1 eV or more lies 2.10 eV higher.", "Some polarisation reaches 1 per μm at 2.54 eV, and at 2.93 eV all of them do, a spread of 0.39 eV. The first polarisation lies along b and the last at 6° from c, 90° apart.", "Up to 9 eV, the mean ε₂, smoothed, has peaks of 3.1 at 3.4 eV, 4.8 at 4.5 eV and 3.9 at 7.3 eV.", "The mean index rises by 0.2295 from 656 to 486 nm, for an Abbe number of 5.6, which doesn't count, since the crystal absorbs at or near those wavelengths.", "Sunlight (AM1.5G) offers 39.9 mA/cm² above the band gap of 1.20 eV, of which a film 500 nm thick on a mirror, with no reflection at its front, absorbs 5.5 by direct transitions. With only the radiative loss of a perfect absorber with that gap, a film's efficiency would be 4.3%.", "The remaining notes are on the crystal's structure and ground state.", "The crystal's relaxation began in space group P-3m1 with 6 atoms in the primitive cell, and didn't keep that symmetry.", "The lowest calculated mixture of competing phases rests on the fitted energy of Fe, with which that metal's compounds are usually off by 0.1 eV for each of its atoms, and seldom by over 0.3. Alloys and other metal-rich compounds of Fe are left out in r²SCAN+U, and one of them might lower the mixture.", "Against the structure on which the magnetic orders were first compared, the lowest one's relaxation strains the crystal by up to 2.0% and shifts atoms by up to 0.21 Å."]}, "run_times": {"this_property": ["HSE06 single point with band energies (12 atoms, 72 k-points, bands at 7 k-points, spin-polarised): 53 s on 16 vCPUs (AMD EPYC).", "PBEsol+U single point, 2 runs (12 atoms, 30 k-points, spin-polarised): 6 to 8 s each on 4 vCPUs (AMD EPYC).", "PBEsol+U search for the lowest filling of the orbitals (12 atoms, 30 k-points, spin-polarised, light settings): 52 s on 4 vCPUs (AMD EPYC).", "HSE06 single point with band energies (12 atoms, 72 k-points, bands at 7 k-points, spin-polarised): 4.0 min on 16 vCPUs (AMD EPYC).", "r²SCAN+U single point with independent-particle optics, 2 runs (12 atoms, 288 k-points, spin-polarised): 41 s (1 k-point for the optics, 37 empty bands) and 5.7 min (51 empty bands) on 16 vCPUs (AMD EPYC).", "Together these used 3.1 vCPU-hours."]}}